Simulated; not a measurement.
{"material": "WNiP2", "space_group": "P6_3/mmc (194)", "method": "Plane-wave PAW DFT in our DFT code, on a perfect, fully ordered crystal, which may really be disordered, or stable only at another pressure or temperature. The main method, r²SCAN, relaxed it at 0 K within its space group, and searched its primitive cell for a lower electronic or magnetic state. Its Fermi surface is in r²SCAN, PBEsol, LAK (the meta-GGA of Lebeda, Aschebrock and Kümmel), HSE06 and r²SCAN with spin–orbit coupling, all from that structure and any moments, with no further search. Spin–orbit coupling is left out unless it's named. The interpolated bands were cut into sheets at a row of energies, for a thermal mean at 295 K, and Chambers's formula was summed over the electrons' semiclassical orbits on them, without magnetic breakdown. Except in any section on phonons, the scattering isn't calculated. Every state is assumed to have either the same mean free path λ or the same relaxation time, whose size then cancels from the weak-field Hall coefficient.", "definitions": "The Hall tensor R is that of E = (R B) × J, and is negative for electrons. Its mean is a third of its trace. The Hall density is 1/|eR|, from that mean, and counts the carriers only for a single round pocket. ρλ is the resistivity times an equal path, and its mean is that of the mean conductivity. The Hall mobility is the size of the mean R over the mean resistivity, so in an anisotropic metal it mixes directions. It's left out where the anisotropy is extreme, or puts it above the mobility for every choice of axes. The ballistic conductance is per area of the named plane. x lies along a, y in the plane of a and b, and z at right angles to both.", "tests": "Our tests, as shares of a Hall tensor's largest component (or of 0.5e-10 m³/C, if that is more), for assumed scattering: in the main method, finer meshes and sheets moved about 4,000 metals' tensors at 0 K by a median 0.3%, about one in 100 by over 10%, and the worst by 56%. Our own sum over the triangles stands in for the orbits where the usual sheets failed, where ρλ differs over tenfold between directions, or where the tensors at 0 and 295 K lie very far apart. In PBEsol, VASP with BoltzTraP2 repeated 131 cells of up to 8 atoms within a median 2.5% for equal paths and 5% for equal times, though a tenth were over about 20% off, and the worst 73%. The finer settings moved the mean transverse magnetoresistance at 100 T nm by a median 0.3% of itself and up to 20%, where it's over 0.001%. HSE06's k-mesh is twice as coarse as the others', and neither it nor the phonons' meshes were tested.", "lab_check": "Our Hall coefficients missed their lab check, which was fixed beforehand for equal paths. In 15 nonmagnetic compounds at room temperature, two of them silicides and none an aluminide, the main method's differed from the measured ones by a median 59%, with one sign wrong, and 5 of 14 elements' signs were wrong too. For equal times the compounds' differed by 57%, with no sign wrong. With the phonons' own scattering they differed by 39%, with no sign wrong, in the 14 that gave a value. Most of the measurements are of films or were read off figures, and three doubtful ones were left out. Other studies of three of our worst misses, which we looked for only afterwards, differ from those used by up to tenfold and lie nearer to ours, so these figures may overstate our errors up to twofold.", "doubts": ["Some of these results are doubtful; see the notes after them."], "with_the_phonons'_scattering": {"method": "The linearised Boltzmann equation was solved at 295 K, at each functional's own 0 K lattice and without spin–orbit coupling, with harmonic phonons and their couplings from density-functional perturbation theory. It leaves out thermal expansion, anharmonicity, defects and all other scattering. The mean free path is ρλ over the resistivity, averaged over three axes.", "by_method": {"r²SCAN": {"Hall_coefficient_1e-10_m3_C": {"field along a": 3.68, "field along c": -9.98, "mean": -0.873}, "resistivity_uohm_cm": {"along a": 23.2, "along c": 20.9, "mean": 22.4}, "mean_free_path_nm": 9.45, "cell_lengths_A": [3.332, 3.332, 11.169]}}, "the_resistivity's_lab_check": "This method missed its lab check. At room temperature the main method differed from the measured phonon-limited resistivities of 10 compounds by a factor of 1.6 on average (7 too low). Studies of one compound can differ by 70%. It differed from 16 less certain values, most of which include defects' resistance, by a factor of 1.9 on average (15 too low)."}, "Hall_coefficient_at_295_K_for_assumed_scattering_1e-10_m3_C": {"r²SCAN": {"equal_mean_free_paths": {"field along a": 0.826, "field along c": -10.6, "mean": -2.98}, "equal_relaxation_times": {"field along a": 2.33, "field along c": -8.93, "mean": -1.43}}, "PBEsol": {"equal_mean_free_paths": {"field along a": 0.423, "field along c": -9.17, "mean": -2.77}, "equal_relaxation_times": {"field along a": 1.72, "field along c": -7.67, "mean": -1.41}}, "LAK": {"equal_mean_free_paths": {"field along a": 1.08, "field along c": -12.6, "mean": -3.48}, "equal_relaxation_times": {"field along a": 2.81, "field along c": -10.6, "mean": -1.66}}, "HSE06": {"equal_mean_free_paths": {"field along a": 1.34, "field along c": -15.0, "mean": -4.09}, "equal_relaxation_times": {"field along a": 3.41, "field along c": -13.6, "mean": -2.28}}, "r²SCAN with spin–orbit coupling": {"equal_mean_free_paths": {"field along a": 2.99, "field along c": -11.8, "mean": -1.94}, "equal_relaxation_times": {"field along a": 3.46, "field along c": -8.92, "mean": -0.666}}}, "its_mean_for_equal_paths": {"sign": "All 5 methods with a value have it negative, though they share that assumption.", "range_across_methods_1e-10_m3_C": 2.15, "as_percent_of_their_mean_size": 70.0}, "from_that_mean": {"r²SCAN": {"sign": "as of electrons", "Hall_density_1e22_per_cm3": 2.09, "Hall_density_per_atom": 0.281, "Hall_mobility_for_each_nm_of_path_cm2_V_s": 1.41}, "PBEsol": {"sign": "as of electrons", "Hall_density_1e22_per_cm3": 2.25, "Hall_density_per_atom": 0.302, "Hall_mobility_for_each_nm_of_path_cm2_V_s": 1.41}, "LAK": {"sign": "as of electrons", "Hall_density_1e22_per_cm3": 1.79, "Hall_density_per_atom": 0.241, "Hall_mobility_for_each_nm_of_path_cm2_V_s": 1.51}, "HSE06": {"sign": "as of electrons", "Hall_density_1e22_per_cm3": 1.53, "Hall_density_per_atom": 0.205, "Hall_mobility_for_each_nm_of_path_cm2_V_s": 1.64}, "r²SCAN with spin–orbit coupling": {"sign": "as of electrons", "Hall_density_1e22_per_cm3": 3.22, "Hall_density_per_atom": 0.432, "Hall_mobility_for_each_nm_of_path_cm2_V_s": 0.886}}, "by_band_in_r²SCAN_for_equal_paths": {"about": "The bands near the Fermi level, upwards in energy, but for those with next to no part. Two that a screw axis sticks together on a face of the zone count as one.", "bands": [{"percent_of_the_conductivity": 42.1, "part_of_the_mean_Hall_coefficient_1e-10_m3_C": 5.83}, {"percent_of_the_conductivity": 57.9, "part_of_the_mean_Hall_coefficient_1e-10_m3_C": -8.81}]}, "magnetoresistance": {"about": "The rise of the resistivity in a field, in % and to no finer than 0.001, for equal paths. It depends only on the field times the path. A mean is over fields and currents along x, y and z. These values have no lab check.", "transverse_mean": {"r²SCAN": {"100 T nm": 1.2, "1000 T nm": 60.0}, "PBEsol": {"100 T nm": 1.1, "1000 T nm": 56.0}, "LAK": {"100 T nm": 1.3, "1000 T nm": 65.0}, "HSE06": {"100 T nm": 1.4, "1000 T nm": 71.0}, "r²SCAN with spin–orbit coupling": {"100 T nm": 1.2, "1000 T nm": 58.0}}, "longitudinal_mean": {"r²SCAN": {"100 T nm": 0.56, "1000 T nm": 14.0}, "PBEsol": {"100 T nm": 0.52, "1000 T nm": 14.0}, "LAK": {"100 T nm": 0.63, "1000 T nm": 15.0}, "HSE06": {"100 T nm": 0.68, "1000 T nm": 16.0}, "r²SCAN with spin–orbit coupling": {"100 T nm": 0.52, "1000 T nm": 14.0}}, "in_r²SCAN_at_100_T_nm": {"field along x": {"current along x": 0.57, "current along y": 1.2, "current along z": 1.4}, "field along y": {"current along x": 1.2, "current along y": 0.57, "current along z": 1.4}, "field along z": {"current along x": 0.89, "current along y": 0.89, "current along z": 0.54}}}, "Fermi_surface": {"r²SCAN": {"rho_lambda_1e-16_ohm_m2": {"along a": 21.8, "along c": 19.9, "mean": 21.1}, "mean_speed_1e5_m_s": 5.27, "ballistic_conductance_1e15_S_m2": {"(0001)": 0.356, "(10-10)": 0.346, "(11-20)": 0.341, "(10-11)": 0.35}}, "PBEsol": {"rho_lambda_1e-16_ohm_m2": {"along a": 20.2, "along c": 18.6, "mean": 19.6}, "mean_speed_1e5_m_s": 5.14, "ballistic_conductance_1e15_S_m2": {"(0001)": 0.383, "(10-10)": 0.374, "(11-20)": 0.369, "(10-11)": 0.378}}, "LAK": {"rho_lambda_1e-16_ohm_m2": {"along a": 23.9, "along c": 21.6, "mean": 23.1}, "mean_speed_1e5_m_s": 5.18, "ballistic_conductance_1e15_S_m2": {"(0001)": 0.327, "(10-10)": 0.316, "(11-20)": 0.311, "(10-11)": 0.32}}, "HSE06": {"rho_lambda_1e-16_ohm_m2": {"along a": 26.2, "along c": 22.7, "mean": 24.9}, "mean_speed_1e5_m_s": 5.97, "ballistic_conductance_1e15_S_m2": {"(0001)": 0.31, "(10-10)": 0.289, "(11-20)": 0.285, "(10-11)": 0.294}}, "r²SCAN with spin–orbit coupling": {"rho_lambda_1e-16_ohm_m2": {"along a": 21.9, "along c": 21.9, "mean": 21.9}, "mean_speed_1e5_m_s": 5.07, "ballistic_conductance_1e15_S_m2": {"(0001)": 0.333, "(10-10)": 0.341, "(11-20)": 0.335, "(10-11)": 0.343}}}, "at_0_K": {"Hall_coefficient_1e-10_m3_C": {"r²SCAN": {"equal_mean_free_paths": {"field along a": 0.821, "field along c": -10.6, "mean": -2.98}, "equal_relaxation_times": {"field along a": 2.38, "field along c": -8.96, "mean": -1.4}}}, "largest_change_of_a_component_with_finer_meshes_and_sheets_in_r²SCAN": {"equal_mean_free_paths": {"1e-10_m3_C": 0.004, "percent_of_the_largest_component": 0.0}, "equal_relaxation_times": {"1e-10_m3_C": 0.008, "percent_of_the_largest_component": 0.1}}}, "copper_calculated_likewise": {"Hall_coefficient_at_295_K_1e-10_m3_C": {"with_the_phonons'_scattering": {"r²SCAN": -0.399, "PBEsol": -0.389, "RPBE": -0.477}, "equal_mean_free_paths": {"r²SCAN": -0.357, "PBEsol": -0.358, "LAK": -0.35, "HSE06": -0.375}, "equal_relaxation_times": {"r²SCAN": -0.452, "PBEsol": -0.453, "LAK": -0.444, "HSE06": -0.472}}, "transverse_magnetoresistance_at_100_T_nm_percent": {"r²SCAN": 0.027, "PBEsol": 0.027, "LAK": 0.027, "HSE06": 0.028}}, "structure_in_r²SCAN": {"conventional_cell": {"lengths_A": [3.3323, 3.3323, 11.1689], "angles_deg": [90.0, 90.0, 120.0]}, "primitive_vectors_A": [[3.3323, 0.0, 0.0], [-1.6661, 2.8859, 0.0], [0.0, 0.0, 11.1689]], "fractional_sites": [["W", 0.0, 0.0, 0.25], ["W", 0.0, 0.0, 0.75], ["Ni", 0.0, 0.0, 0.0], ["Ni", 0.0, 0.0, 0.5], ["P", 0.3333, 0.6667, 0.1128], ["P", 0.6667, 0.3333, 0.6128], ["P", 0.6667, 0.3333, 0.8872], ["P", 0.3333, 0.6667, 0.3872]]}, "notes_on_the_results": {"doubts": ["In r²SCAN its bands' parts of the mean Hall coefficient for equal paths nearly cancel, so unequal scattering could change even its sign."]}, "run_times": ["r²SCAN relaxation of the crystal, with a search for lower electronic states, in our DFT code (8 atoms): 48 s on 32 vCPUs (AMD EPYC).", "r²SCAN Fermi sheets at 295 K, with their orbits in a magnetic field, in our DFT code (8 atoms): 61 s on 16 vCPUs (AMD EPYC).", "r²SCAN Fermi sheets at 0 K, with their orbits in a magnetic field, in our DFT code, 2 runs (8 atoms): 22 to 30 s each on 16 vCPUs (AMD EPYC, Intel Xeon).", "PBEsol Fermi sheets at 295 K, with their orbits in a magnetic field, in our DFT code (8 atoms): 54 s on 16 vCPUs (AMD EPYC).", "LAK Fermi sheets at 295 K, with their orbits in a magnetic field, in our DFT code (8 atoms): 62 s on 16 vCPUs (Intel Xeon).", "HSE06 Fermi sheets at 295 K, with their orbits in a magnetic field, in our DFT code (8 atoms): 88 s on 16 vCPUs (AMD EPYC).", "r²SCAN with spin–orbit coupling Fermi sheets at 295 K, with their orbits in a magnetic field, in our DFT code (8 atoms): 56 s on 16 vCPUs (AMD EPYC 9R45).", "r²SCAN phonons and their Hall coefficient, in our DFT code (8 atoms): 3,716 s on 32 vCPUs (AMD EPYC 9755)."]}